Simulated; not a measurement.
{"fragment": "H2", "formula": "H2", "covered_by": "Zn*, 16 in the cell, or 15.5 a nm²", "face": "Ir(111)", "about": "Part of a network of reactions for the thermal atomic layer deposition of Ir on itself. The slab was cut from the crystal at rev-vdW-DF2's lattice (a = 3.859 Å), and is 11.1 Å thick, with its lowest 67% of atoms held. In rev-vdW-DF2's tests of this slab with Cl, CO and an adatom, a finer k-mesh than the energies' moved an energy of adsorption by up to 0.02 eV (1.0%), a wider cell (where the site was the same) by 0.05 eV (2.3%), and more held layers by 0.06 eV (2.9%), where the percentages are of those energies' mean size.", "method": "Plane-wave PAW DFT in our DFT code. rev-vdW-DF2 made the structures and vibrations, from starts that learned potentials proposed, and r²SCAN+rVV10, optB88-vdW and RPBE are single points on those structures. optB88-vdW is close kin to rev-vdW-DF2, so their agreement shows little. RPBE has no dispersion, so it binds large fragments too weakly, to the slab and to each other. A star marks what is adsorbed. Energies are electronic, with no zero-point energy unless they say so. PET-MAD ran with D3 dispersion. The slab is Ir96, with its lowest 64 atoms held, in a cell of 1.03 nm² by 30 Å, with a dipole correction. Its k-mesh is 2×2 shifted for structures and 3×3 shifted for energies, which are extrapolated from a Gaussian smearing of 0.2 eV. Each energy had a search for lower electronic states. rev-vdW-DF2's also tested for a magnet, and the other methods have spin only where it found one. In a bond or a structure the slab's atoms are marked (s) and the layer's (l), and z is from the slab's highest atom under the layer alone. Atoms count as bonded within 1.22 times the sum of their covalent radii plus 0.1 Å, and hollows of different stacking aren't told apart. Wavenumbers are with the slab held still, so by the reduced mass the stretch of a bond to one of its atoms is too low, by up to about half where that atom is much the lighter. The layer is held still too, so the stretch of a heavy atom's bond to one of its light atoms can be several times too low. The layer serves as the surface. Its atoms stay near their places in the lowest arrangement found in which all touch the slab, and none of the slab's moves by over about 1.8 Å. Each energy is taken against that layer alone. Whatever the equation names is added to the whole layer. Whether such a layer would form, or last at a process's temperature, isn't tested here.", "the_layer_alone_in_rev-vdW-DF2": {"copies_by_their_bonds": {"Zn to 3 Ir": 16}, "contacts_of_bonding_length_between_copies": {"Zn–Zn": 48}}, "known_errors": ["Against 9 binding energies of H, O and small molecules on Ru, Rh and Ir, derived from measurements, the mean absolute error was 0.33 eV (29% of the mean size) in rev-vdW-DF2, 0.49 (43%) in r²SCAN+rVV10, 0.33 (29%) in optB88-vdW and 0.29 (25%) in RPBE. In rev-vdW-DF2, all of them were too strong. RPBE's error is mostly that of NH₃ and two alkanes, which it binds too weakly or not at all. In rev-vdW-DF2, 7 differences between them of over 0.2 eV (0.61 on average) were 25% off, and 100% had the right sign. So rev-vdW-DF2 missed our pass mark (0.2 eV and 25%, with differences under 50% off and 85% right in sign). Trends between faces are barely tested. No measured case had a halogen, a precursor or a large ligand, or was on Mo or a compound.", "That check is of clean faces. Among spectators only two values were checked, water's binding among O on Ru and CO's barrier to burning among O on Rh (with 0.44 of a layer, against the measured 0.5), and the mean absolute error was 0.18 eV (20% of the mean size) in rev-vdW-DF2, 0.33 (37%) in r²SCAN+rVV10, 0.18 (21%) in optB88-vdW and 0.27 (30%) in RPBE. These are too few for a pass.", "A lower arrangement may exist. A fragment that is no step's reactant has seldom had such a start.", "Of 161 random states and tops on covered faces, a search twice as long from another seed found one lower by over 0.1 eV for 29 (18%), by 1.12 eV at most, and only a higher one for 25. It found one for 1 of the 2 that had none.", "In 14 random cases with no spin in the narrower cells, VASP's r²SCAN+rVV10 gave the saddles' heights over their two ends within 0.008 eV of this program's on average (1.0% of their mean size), and 0.04 eV at worst."], "search": "The learned potential PET-MAD relaxed 40 starts, and then 16 changes to the lowest. The starts brought the free molecule down onto the layer, so a lower form may lie behind a barrier. Another learned potential relaxed the lowest again, with more starts. DFT relaxed 5 of the proposed structures.", "reaction": "H2(g) → H2*", "its_energy_eV": {"covered": {"rev-vdW-DF2": -0.03, "r²SCAN+rVV10": -0.03, "optB88-vdW": -0.05, "RPBE": 0.0, "range": "0.05 eV, of values near zero (0.02 eV without RPBE)", "signs": "too near zero to tell"}, "clean": {"rev-vdW-DF2": -0.05, "r²SCAN+rVV10": -0.06, "optB88-vdW": -0.06, "RPBE": 0.02}}, "rise_from_the_clean_face_eV": {"rev-vdW-DF2": 0.01, "r²SCAN+rVV10": 0.03, "optB88-vdW": 0.01, "RPBE": -0.02, "range": "0.05 eV, of values near zero (0.02 eV without RPBE)", "signs": "too near zero to tell"}, "in_rev-vdW-DF2": {"bonded": "no bond to the slab", "bonded_on_the_clean_face": "no bond to the slab", "bonds_to_the_slab_Å": "none, and the nearest contact is 3.66 Å", "own_bonds_Å": {"H1–H2": 0.75}, "bader_charge_e": -0.01, "bader_charges_e": {"H1": -0.01, "H2": -0.0}, "work_function_eV": {"the_layer_alone": 4.69, "with_it": 4.68}, "wavenumbers_cm-1": "45 56 104 106 121 4283", "structure_Å": "H1 0.00 0.00 5.61; H2 -0.01 -0.02 6.36"}, "run_times": ["a search for a fragment's layers with the learned potential PET-MAD (118 atoms): 1,803 s on 16 vCPUs (AMD EPYC).", "anneals by molecular dynamics, and relaxations with a learned potential, and not DFT (112 atoms): 116 s on one shared H100.", "relaxations with a learned potential, and not DFT, 2 runs (112 to 114 atoms): 1 to 3 s each on one shared H100.", "rev-vdW-DF2 relaxation of a slab in our DFT code, 7 runs (112 to 114 atoms): 71 to 1,036 s each on 16 vCPUs (AMD EPYC, Intel Xeon).", "rev-vdW-DF2 single point on a slab in our DFT code, with a search for lower electronic states, 4 runs (112 to 114 atoms): 49 to 731 s each on 16 vCPUs (AMD EPYC, Intel Xeon).", "a search for a fragment's poses with the learned potential PET-MAD (114 atoms): 167 s on 16 vCPUs (AMD EPYC).", "r²SCAN+rVV10 single point on a slab in our DFT code, with a search for lower electronic states, 2 runs (112 to 114 atoms): 345 to 453 s each on 16 vCPUs (AMD EPYC).", "optB88-vdW single point on a slab in our DFT code, with a search for lower electronic states, 2 runs (112 to 114 atoms): 160 to 199 s each on 16 vCPUs (AMD EPYC, Intel Xeon).", "RPBE single point on a slab in our DFT code, with a search for lower electronic states, 2 runs (112 to 114 atoms): 77 to 146 s each on 16 vCPUs (AMD EPYC, Intel Xeon).", "rev-vdW-DF2 force constants of an adsorbate by finite differences in our DFT code (114 atoms): 265 s on 16 vCPUs (AMD EPYC)."]}